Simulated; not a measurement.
{"formula": "LaAlGeO5", "space_group": "C2/c", "property": "band gap under pressure", "method": {"name": "r²SCAN, from cells of slightly less and more volume with the shape and atoms relaxed, at 0 K", "program": "dft", "known_error": "In our tests of r²SCAN on nine mostly stiff crystals without moments, the gap's dE/d ln V was on average 1.0 eV from the measured one and its dE/dP 7 meV per GPa, though a soft crystal's error per GPa can be many times that."}, "notes": ["The remaining notes are on the crystal's structure and ground state.", "The gap in r²SCAN is typically 20 to 30% too narrow, by our tests."], "caution": "Some of these results are doubtful; see the notes after them.", "values": {"gap_slope_with_pressure_meV_per_GPa": 39.8, "gap_slope_with_log_volume_eV": -5.78, "least_direct_gap_slope_with_log_volume_eV": -5.37, "hydrostatic_bulk_modulus_GPa": 145}, "structure": {"cell": {"a": 6.677, "b": 8.913, "c": 6.894, "beta": 110.81}, "sites": [["La", "4e", 0, 0.3269, 0.25], ["Al", "4a", 0, 0, 0], ["Ge", "4e", 0, 0.6869, 0.25], ["O", "4e", 0, 0.0649, 0.25], ["O", "8f", 0.1052, 0.1992, 0.602], ["O", "8f", 0.1866, 0.4305, 0.9308]], "relaxed_in": "r²SCAN", "starting_structure": "a calculated one from the Alexandria database"}, "ground_state": {"method": "r²SCAN", "program": "dft", "energy_above_hull_meV_per_atom": 28, "band_gap_eV": 4.42, "magnetic_order": "none"}, "notes_on_the_results": {"notes": ["With 2% less and more volume (steps of 0.02 in ln V), and the shape and atoms relaxed, the pressure changes by +3.04 and −2.77 GPa, which is a bulk modulus of 145 GPa. Each 1% of volume changes a by 0.49%, b by 0.22% and c by 0.39%, and the angles too.", "The r²SCAN gap changes by +114 meV when squeezed and by −117 meV when stretched, so dE/d ln V is −5.78 eV and dE/dP is 39.8 meV per GPa.", "The least direct gap changes by +106 meV when squeezed and by −109 meV when stretched, so its dE/d ln V is −5.37 eV and its dE/dP is 37.0 meV per GPa.", "In this method a strain lowers the structure's energy, so it is mechanically unstable, and these results are for it with its symmetry kept."]}, "run_times": {"this_property": ["r²SCAN relaxation in a fixed cell, 7 runs (16 atoms, 245 k-points): from 12 s (2 steps) to 25 s (5 steps) on 16 vCPUs (AMD EPYC), summing to 2.3 min.", "r²SCAN single point with band energies, 2 runs (16 atoms, 48 k-points, bands at 52 k-points): 11 to 13 s each on 4 vCPUs (AMD EPYC).", "r²SCAN single point with band energies (16 atoms, 48 k-points, bands at 60 k-points): 8 s on 16 vCPUs (AMD EPYC).", "Together these used 40 vCPU-minutes."]}}